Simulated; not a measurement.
{"formula": "CaV4O4(PO4)4", "space_group": "P-1", "property": "electric field gradients and quadrupole couplings", "method": {"name": "r²SCAN+U (U = 1 eV on V)", "program": "dft", "known_error": "In our tests on 74 crystals, none a known magnet or with a U, 83 quadrupole couplings lay typically 10% from the measured ones, but small ones can be far off, and in four salts with nearly degenerate d orbitals Fe's Mössbauer splittings were mostly 1.6 to 3 times too large."}, "notes": ["The gradients are for atoms at rest. Vzz is the tensor's principal value of largest size. A coupling is the size of eQVzz/h, for the isotope's tabulated quadrupole moment Q (Stone, IAEA, INDC(NDS)-0833, 2021). A site's number counts its element's sites in the structure's order.", "The gradients are those of the magnetic state, whose order, uneven filling of the orbitals or slight distortion can give a site a gradient or an asymmetry that the structure's symmetry forbids. Where it makes a site's atoms differ, the largest is given. An NQR line leaves out the hyperfine field of that order, which would split it.", "The remaining notes are on the crystal's structure and ground state.", "r²SCAN+U can choose the wrong magnetic order, or give one to a crystal that really has none.", "A U can give moments to a compound with one d electron that really has none, as it does the metal SrVO₃, and VO₂, whose ions really pair."], "caution": "The crystal's structure or ground state is in some doubt; see the notes after the results.", "structure": {"cell": {"a": 5.326, "b": 7.23, "c": 10.143, "alpha": 98.91, "beta": 104.55, "gamma": 111.43}, "sites": [["Ca", "1a", 0, 0, 0], ["V", "1d", 0.5, 0, 0], ["V", "1h", 0.5, 0.5, 0.5], ["V", "2i", 0.2788, 0.7515, 0.2618], ["P", "2i", 0.0527, 0.9348, 0.6816], ["P", "2i", 0.4048, 0.5439, 0.8061], ["O", "2i", 0.108, 0.4355, 0.8219], ["O", "2i", 0.143, 0.8968, 0.8283], ["O", "2i", 0.1457, 0.276, 0.4272], ["O", "2i", 0.1332, 0.9442, 0.3191], ["O", "2i", 0.298, 0.864, 0.0975], ["O", "2i", 0.318, 0.0392, 0.6438], ["O", "2i", 0.3315, 0.6575, 0.4003], ["O", "2i", 0.3853, 0.5827, 0.6606], ["O", "2i", 0.4184, 0.5822, 0.1642], ["O", "2i", 0.4408, 0.2515, 0.0765]], "relaxed_in": "r²SCAN+U (U = 1 eV on V)", "starting_structure": "a calculated one from the Materials Project"}, "values": {"sites": {"Ca": {"Vzz_1e21_V_per_m2": 3.52, "asymmetry": 0.67, "isotope": "43Ca", "quadrupole_coupling_size_MHz": 3.47, "highest_NQR_line_MHz": 0.709}, "V1": {"Vzz_1e21_V_per_m2": -9.63, "asymmetry": 0.23, "Vzz_axis": "towards a neighbouring O", "isotope": "51V", "quadrupole_coupling_size_MHz": 12.1, "highest_NQR_line_MHz": 2.58}, "V2": {"Vzz_1e21_V_per_m2": 4.76, "asymmetry": 0.15, "Vzz_axis": "towards a neighbouring O", "isotope": "51V", "quadrupole_coupling_size_MHz": 5.99, "highest_NQR_line_MHz": 1.28}, "V3": {"Vzz_1e21_V_per_m2": -9.68, "asymmetry": 0.43, "Vzz_axis": "towards a neighbouring O", "isotope": "51V", "quadrupole_coupling_size_MHz": 12.2, "highest_NQR_line_MHz": 2.56}, "P1": {"Vzz_1e21_V_per_m2": -2.2, "asymmetry": 0.26}, "P2": {"Vzz_1e21_V_per_m2": -1.38, "asymmetry": 0.5}, "O1": {"Vzz_1e21_V_per_m2": 10.7, "asymmetry": 0.19, "isotope": "17O", "quadrupole_coupling_size_MHz": 6.6, "highest_NQR_line_MHz": 1.97}, "O2": {"Vzz_1e21_V_per_m2": 9.95, "asymmetry": 0.21, "isotope": "17O", "quadrupole_coupling_size_MHz": 6.16, "highest_NQR_line_MHz": 1.83}, "O3": {"Vzz_1e21_V_per_m2": 9.44, "asymmetry": 0.08, "isotope": "17O", "quadrupole_coupling_size_MHz": 5.85, "highest_NQR_line_MHz": 1.75}, "O4": {"Vzz_1e21_V_per_m2": 11.0, "asymmetry": 0.03, "isotope": "17O", "quadrupole_coupling_size_MHz": 6.79, "highest_NQR_line_MHz": 2.04}, "O5": {"Vzz_1e21_V_per_m2": 3.11, "asymmetry": 0.59, "isotope": "17O", "quadrupole_coupling_size_MHz": 1.92, "highest_NQR_line_MHz": 0.544}, "O6": {"Vzz_1e21_V_per_m2": 10.2, "asymmetry": 0.28, "isotope": "17O", "quadrupole_coupling_size_MHz": 6.3, "highest_NQR_line_MHz": 1.86}, "O7": {"Vzz_1e21_V_per_m2": -1.77, "asymmetry": 0.33, "isotope": "17O", "quadrupole_coupling_size_MHz": 1.1, "highest_NQR_line_MHz": 0.323}, "O8": {"Vzz_1e21_V_per_m2": 9.62, "asymmetry": 0.03, "isotope": "17O", "quadrupole_coupling_size_MHz": 5.95, "highest_NQR_line_MHz": 1.79}, "O9": {"Vzz_1e21_V_per_m2": 10.3, "asymmetry": 0.35, "isotope": "17O", "quadrupole_coupling_size_MHz": 6.35, "highest_NQR_line_MHz": 1.86}, "O10": {"Vzz_1e21_V_per_m2": 10.5, "asymmetry": 0.28, "isotope": "17O", "quadrupole_coupling_size_MHz": 6.51, "highest_NQR_line_MHz": 1.92}}}, "ground_state": {"method": "r²SCAN+U", "program": "dft", "energy_above_hull_meV_per_atom": 115, "magnetic_order": "ferromagnetic", "kind_of_order_is_decided_in_this_method": false}, "notes_on_the_results": {"notes": ["By Löwdin's projections, V1's d orbitals hold 3.19 electrons, and dxy + dx²−y² − (dxz + dyz)/2 − dz² is +0.24, with z along the axis of Vzz; V2's d orbitals hold 3.05 electrons, and dxy + dx²−y² − (dxz + dyz)/2 − dz² is +0.56, with z along the axis of Vzz; V3's d orbitals hold 3.06 electrons, and dxy + dx²−y² − (dxz + dyz)/2 − dz² is −0.27, with z along the axis of Vzz. These counts move charge from anions to cations, so they compare only between sites with like neighbours, and to about 0.03 electron. A positive imbalance makes Vzz more positive, but uneven p orbitals, which aren't counted, often outweigh it.", "The remaining notes are on the crystal's structure and ground state.", "The magnetic order is undecided, since the lowest states are too close to rank with confidence.", "The gap depends on the order: in r²SCAN+U and on the same k-points, another state, with opposed spins and no net moment, has a gap that is 0.09 eV wider.", "The electrons with a U may settle in several states, and this is the lowest that a search found in this cell."]}, "run_times": {"this_property": ["r²SCAN+U single point with electric field gradients (29 atoms, 120 k-points, spin-polarised): 65 s on 16 vCPUs (AMD EPYC).", "r²SCAN+U single point (29 atoms, 120 k-points, spin-polarised): 84 s on 16 vCPUs (AMD EPYC).", "Together these used 40 vCPU-minutes."]}}